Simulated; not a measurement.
{"formula": "K2Tl2ZnF6", "space_group": "C2/m", "property": "effective masses", "method": {"name": "r²SCAN without spin–orbit coupling or phonons, as the bare bands' conductivity masses, averaged over each edge's carriers at 300 K", "program": "The DFT code and BoltzTraP2 26.3.1", "known_error": "Without spin–orbit coupling, masses in compounds of Tl, Pb, Bi, Po or At can be far off, and in our tests on two lead chalcogenides were about four times the measured ones or more."}, "notes": ["A carrier's mass is the harmonic mean over directions.", "The distance to the next band is the least at one k-point, among the states within 0.1 eV of the edge.", "Spin–orbit coupling on its heavy atoms can change the masses markedly.", "Coordinates of k are in the reciprocal axes of the conventional cell.", "The remaining notes are on the crystal's structure and ground state.", "Without spin–orbit coupling, the gap in r²SCAN of a halide of Tl or Pb is typically about 10% too narrow.", "With spin–orbit coupling a gap in r²SCAN is usually too narrow, so it needn't be nearer the real one than the gap without."], "structure": {"cell": {"a": 6.51, "b": 10.649, "c": 6.319, "beta": 105.48}, "sites": [["K", "4g", 0, 0.3442, 0], ["Tl", "4h", 0, 0.1734, 0.5], ["Zn", "2a", 0, 0, 0], ["F", "4i", 0.1884, 0, 0.7697], ["F", "8j", 0.1846, 0.1363, 0.1775]], "relaxed_in": "r²SCAN", "starting_structure": "a calculated one from the Alexandria database"}, "values": {"electron_mass_mₑ": 0.92, "electron_masses_by_direction_mₑ": {"along a": 0.71, "along b": 0.72, "normal to the ab plane": 2.1}, "electron_density_of_states_mass_mₑ": 1.5, "effective_density_of_conduction_states_at_300_K_per_cm3": 4.8e+19, "conduction_bottom_at": "near k = (0.2, 1, −0.04)", "distance_to_the_next_conduction_band_eV": 0.63, "hole_mass_mₑ": 2.5, "hole_masses_by_direction_mₑ": {"at 7° from the normal to the bc plane": 1.6, "along b": 2.1, "at 7° from c": 10}, "hole_density_of_states_mass_mₑ": 4.8, "effective_density_of_valence_states_at_300_K_per_cm3": 2.6e+20, "valence_top_at": "zone-boundary point k = (0, 0, 0.5)", "distance_to_the_next_valence_band_eV": 0.22}, "ground_state": {"method": "r²SCAN", "program": "dft", "energy_above_hull_meV_per_atom": 74, "magnetic_order": "none"}, "run_times": {"this_property": ["r²SCAN single point with band energies, 2 runs (11 atoms, 45 k-points): 5 s (bands at 1 k-point) and 33 s (bands at 75 k-points) on 4 vCPUs (Intel Xeon).", "r²SCAN single point with band energies, 4 runs (11 atoms, 45 k-points): from 6 s (bands at 260 k-points) to 28 s (bands at 296 k-points) on 16 vCPUs, summing to 61 s.", "BoltzTraP2, band interpolation and Boltzmann transport (11 atoms, 3 bands, 591 irreducible k-points): 7 s on 4 vCPUs (Intel Xeon).", "Together these used 19 vCPU-minutes."]}}